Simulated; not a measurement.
{"formula": "Ba3Sn2", "space_group": "P4_32_12", "property": "second-order optical susceptibility", "method": {"name": "the symmetry of the structure as r²SCAN relaxed it, within 0.03 Å", "program": "dft", "known_error": "It is exact for that structure, but the relaxation can lose a weak distortion, and can't find one that the starting structure's symmetry forbids."}, "notes": ["It is zero at low frequency, since the point group allows only d₁₄ = −d₂₅, which Kleinman's symmetry forbids there. At higher frequencies d₁₄ needn't be zero.", "The values leave out spin–orbit coupling."], "values": {"powder_d_pm_per_V": 0.0, "largest_d_with_pump_and_harmonic_polarised_alike_pm_per_V": 0.0}, "structure": {"cell": {"a": 6.68, "c": 18.021}, "sites": [["Ba", "4a", 0.1765, 0.1765, 0], ["Ba", "8b", 0.0834, 0.3411, 0.386], ["Sn", "8b", 0.0851, 0.1723, 0.7974]], "relaxed_in": "r²SCAN", "starting_structure": "a calculated one from the Materials Project"}, "ground_state": {"method": "r²SCAN", "program": "dft", "energy_above_hull_meV_per_atom": 0, "magnetic_order": "none"}, "notes_on_the_results": {"notes": ["The remaining notes are on the crystal's structure and ground state.", "At its size, the gap in r²SCAN is typically 20 to 40% too narrow, by our tests, and can be under half the real one."]}}